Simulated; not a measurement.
{"formula": "Cd2Ge2As3P", "space_group": "C2", "property": "point defect", "of": {"defect": "O on As's site", "site": ["As", "4c", 0.2505, 0.2608, 0.7244]}, "method": {"name": "r²SCAN+rVV10 supercell at one k-point, searched from several starting structures in PBEsol, corrected for its size, and set against HSE06's band edges", "program": "VASP 6.6.1, with our DFT code for the band edges and the permittivity, and pydefect 0.10.1 for the correction", "known_error": "Twenty donors' levels were 0.15 eV from measured ones on average, but the seven deeper than 0.1 eV were 0.4 off and the worst 1.4; formation energies were 0.5 eV off for Schottky and Frenkel pairs, nearly all in halides, and a like calculation of neutral oxygen vacancies was 0.8 eV off."}, "notes": ["O₂ is taken as no richer than at 1000 K and 1 bar, and all else is at 0 K.", "Only the nearest neighbours are listed, so longer bonds may be left out."], "caution": "Some of these results are doubtful; see the notes after them.", "values": {"host_band_gap_eV": 0.82, "stable_charges": [1, -1], "further_charges_may_be_stable": true, "transition_levels": [{"charges": "+1/-1", "above_valence_band_eV": 0.39, "below_conduction_band_eV": 0.42}], "formation_energy_with_fermi_level_at_valence_band_top_eV": {"+1": 1.68, "0": 2.1, "-1": 2.46}, "formation_energy_with_fermi_level_in_mid_gap_eV": 2.06, "growth_for_these_energies": {"favours_the_defect": "most", "chemical_potentials_from_elements_at_0_K_eV": {"O": -3.31, "As": -0.21}, "in_equilibrium_with": ["elemental Ge", "solid CdGeP₂ from the Materials Project", "solid Cd₃As₂ from the Materials Project", "solid Cd₂P₂O₇ from the Materials Project"]}, "capture_of_a_carrier": {"charge_before": 0, "captures": "hole", "zero_phonon_line_eV": 0.42, "relaxation_energy_eV": 0.43, "mean_phonon_energy_meV": 13, "huang_rhys_factor": 33.5, "classical_barrier_to_nonradiative_capture_eV": 0.0, "emission_peak_if_radiative_eV": null, "emission_width_at_300_K_eV": null}}, "structure": {"cell": {"a": 12.538, "b": 5.921, "c": 5.879, "beta": 117.47}, "sites": [["Cd", "4c", 0.1205, 0, 0.8608], ["Ge", "4c", 0.1236, 0.5125, 0.3781], ["As", "2a", 0, 0.2878, 0], ["As", "4c", 0.2505, 0.2608, 0.7244], ["P", "2b", 0, 0.7225, 0.5]], "relaxed_in": "r²SCAN+rVV10", "starting_structure": "a calculated one from the Open Quantum Materials Database"}, "ground_state": {"method": "r²SCAN+rVV10", "program": "our DFT code", "energy_above_hull_meV_per_atom": 2, "magnetic_order": "none"}, "notes_on_the_results": {"notes": ["Charges from +1 to −1 were calculated, in a supercell of 48 atoms whose images lie 10.9 Å apart. There, at one mean-value k-point, away from Γ, VASP relaxed nine defect structures with PBEsol, and then, with r²SCAN+rVV10, the best at each charge that the defect held. A relaxation stops, often at its first step in the second functional, once it is predicted to gain under 4 meV more in the first or 8 meV in the second, and that gain is counted. One that runs out of steps may have up to 50 meV left. The size correction (after Kumagai and Oba) uses a static permittivity of 13.7 to 14.2 by axis, from our DFT code's perturbation theory with r²SCAN. That functional gives this crystal a direct gap of only 0.45 eV, so the permittivity is a rough one, from a coarse k-mesh that avoids the points of high symmetry. Of two sites it is on the one that is lowest at a charge of +1, by 0.01 eV in PBEsol. Its other charges were started only there, and on another site its levels may differ.", "Aligned by the mean electrostatic potential, HSE06's valence-band top lies 0.17 eV below r²SCAN+rVV10's, and its conduction-band bottom 0.20 eV above r²SCAN+rVV10's, whose gap is 0.44 eV with the supercell's settings. Unless it is said below, a deep level stays put while those edges move, so its depth changes by that edge's shift.", "The level (+1/−1) takes more than one electron at once, but there the charge 0 lies 0.03 eV higher, so near that a negative U isn't shown.", "At a charge of +1, it has 2 Ge at 1.96 Å and 2 Cd at 2.71 Å, where As had 2 Ge at 2.43 Å and 2 Cd at 2.63 Å, and lies 0.4 Å off the site. At a charge of −1, it has 1 Ge at 1.80 Å and 2 Cd at 2.28 Å, where As had 2 Ge at 2.43 Å and 2 Cd at 2.63 Å (of which 1 Ge is now 2.87 Å away), and lies 0.8 Å off the site.", "These energies put the crystal 2 meV per atom above its competing phases of other formulas, which is within the functional's error, so it is taken as level with them, which narrows the chemical potentials' range or fixes them.", "At a charge of 0 the defect can capture a hole from the valence-band top, which frees 0.42 eV. The atoms then move, by 7.9 amu^½ Å in mass-weighted distance, and give 0.43 eV to phonons, which is more than that, so it gives off no light. By the forces that set off that motion, the phonons' mean energy is 13 meV, and so the Huang–Rhys factor is 34. The two states' parabolas cross 0.00 eV up, which is the classical barrier to capture without light. Any error in HSE06's gap passes into these energies. This capture is at the level (+1/0), 0.42 eV above the valence-band top and 0.40 eV below the conduction-band bottom. That isn't among the levels above, since the state at a charge of 0 misses being stable by 0.03 eV where it comes nearest. In that state, with one unpaired electron and 36% of the atoms' spin on one Ge, it has 1 Ge at 1.83 Å and 2 Cd at 2.32 Å, where As had 2 Ge at 2.43 Å and 2 Cd at 2.63 Å (of which 1 Ge is now 2.76 Å away), and lies 0.5 Å off the site. Stiff modes rule the phonons' mean energy, so the Huang–Rhys factor is a lower bound. In our tests in GaN, this method's emission peaks were 0.15 to 0.9 eV too low.", "The remaining notes are on the crystal's structure and ground state.", "In r²SCAN+rVV10, a gap as narrow as this crystal's is often half the real one, or less."]}, "run_times": {"this_property": ["Our DFT code, r²SCAN single point, 2 runs (8 atoms): 12 s (48 k-points) and 16 s (200 k-points) on 4 vCPUs (Intel Xeon 6975P-C).", "Our DFT code, r²SCAN single point with band energies, 3 runs (8 atoms): from 11 s (135 k-points, bands at 5 k-points) to 31 s (135 k-points, bands at 172 k-points) on 4 vCPUs, summing to 60 s.", "Our DFT code, HSE06 single point with band energies (8 atoms, 75 k-points, bands at 2 k-points): 69 s on 16 vCPUs (AMD EPYC).", "Our DFT code, r²SCAN DFPT permittivity and Born charges with their ground state (8 atoms, 50 k-points): 1.9 min on 16 vCPUs (AMD EPYC).", "Our DFT code, r²SCAN DFPT Γ-point phonons with their ground state (8 atoms, 50 k-points): 13 min on 16 vCPUs (AMD EPYC).", "pydefect, finite-size charge corrections, 10 runs: 2 to 3 s each on 4 vCPUs, summing to 22 s.", "Its runs, timed or not, include those on the perfect crystal, and any on an element, but not those behind its hull of competing phases."]}}